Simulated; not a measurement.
{"formula": "Na2Ca3PaTe6", "space_group": "C2/m", "property": "orbital make-up of the electronic states", "method": {"name": "r²SCAN+rVV10, with Löwdin's projections of the states", "program": "our DFT code", "known_error": "In our tests on 61 crystals, our DFT code and VASP agreed within 0.05 eV on a centre and 1 point on a share nine times in ten, but another choice of orbitals often changes a share by 10 to 60% of itself, and typically moves a centre by 0.1 eV, or by 0.3 for an early metal's d and 0.7 for a metal's p."}, "notes": ["Our DFT code projects the states on free atoms' orbitals, made orthogonal by Löwdin's method, and our own script averages over energy, so counts and shares are approximate.", "A shell's centre is the mean energy of the middle 80% of its filled states, over all its element's atoms, and its marks are the means around their 10% and 90% points. Its count includes its share of the bonds, so a formally empty shell has one too.", "Energies are from the valence-band top, and states are counted down to −12 eV, or −17 for Pa 6d, Te 5s and Te 5p. A shell may have gaps between its marks, so its centre is a mean and needn't be a level. Weight in a distant band can pull a mark far out, and the centre too.", "In reality the 5f states of Pa are much changed by spin–orbit coupling and by correlation, which are left out, so their figures are only a rough guide.", "The shares of the highest filled and the lowest empty state are means over any states that are degenerate with them. Those within 0.3 eV can differ, since a flatter band nearby can outweigh that state.", "The rest of the states lies in shells that aren't named, such as most elements' outer s, or in no orbital, as between the atoms. Most metals' empty p shells aren't projected on, so their neighbours' counts and shares take in part of that weight.", "The empty d shell of Ca is projected on for the shares, and not for the counts.", "The d shells of Ca and Pa are wide enough to take in part of the neighbours' states, so their weight in the filled states can be too high.", "These states are calculated without spin–orbit coupling, which would split Te 5p.", "The remaining notes are on the crystal's structure and ground state.", "Few compounds of Pa have been made, so a missing competing phase is likelier than usual.", "A partly filled 5f shell has several states in r²SCAN, and a calculation can end in one that is up to 0.1 eV per atom above the lowest, with another gap and another ranking of the magnetic orders.", "With moments on an open 5f shell, the gap in r²SCAN+rVV10 was typically one to two thirds of HSE06's in our tests, both without spin–orbit coupling, which may narrow them.", "With spin–orbit coupling a gap in r²SCAN+rVV10 is usually too narrow, so it needn't be nearer the real one than the gap without.", "r²SCAN+rVV10 can choose the wrong magnetic order, or give one to a crystal that really has none."], "caution": "The crystal's structure or ground state is in some doubt; see the notes after the results.", "structure": {"cell": {"a": 7.787, "b": 13.471, "c": 7.733, "beta": 109.62}, "sites": [["Na", "4g", 0, 0.1662, 0], ["Ca", "2c", 0, 0, 0.5], ["Ca", "4h", 0, 0.3314, 0.5], ["Pa", "2b", 0, 0.5, 0], ["Te", "4i", 0.2599, 0, 0.2467], ["Te", "8j", 0.2449, 0.3382, 0.25]], "relaxed_in": "r²SCAN+rVV10", "starting_structure": "a calculated one from the Alexandria database"}, "values": {"filled_shells": {"Pa 6d": {"electrons_per_atom": 2.5, "centre_eV": null, "lower_mark_eV": null, "upper_mark_eV": -2.0}, "Pa 5f": {"electrons_per_atom": 1.9, "centre_eV": -0.7, "lower_mark_eV": -2.2, "upper_mark_eV": 0.0}, "Te 5s": {"electrons_per_atom": 1.8, "centre_eV": -10.72, "lower_mark_eV": -11.1, "upper_mark_eV": -10.3}, "Te 5p": {"electrons_per_atom": 5.0, "centre_eV": -2.28, "lower_mark_eV": -3.5, "upper_mark_eV": -1.3}}, "shares_within_0.3_eV_of_the_valence_band_top_percent": {"Pa 5f": 99}, "shares_within_0.3_eV_of_the_conduction_band_bottom_percent": {"Pa 5f": 79, "Te 5p": 8, "Ca 3d": 7, "Pa 6d": 2, "Te 5s": 1, "the rest": 3}, "shares_of_the_highest_filled_state_percent": {"Pa 5f": 99}, "shares_of_the_lowest_empty_state_percent": {"Pa 5f": 76, "Ca 3d": 11, "Te 5p": 6, "Pa 6d": 4, "Te 5s": 1, "the rest": 3}}, "ground_state": {"method": "r²SCAN+rVV10", "program": "our DFT code", "energy_above_hull_meV_per_atom": 9, "magnetic_order": "antiferromagnetic"}, "notes_on_the_results": {"notes": ["Part of Pa 6d lies far down, among the s bands, which pull its lower mark down to −10.8 eV, and can pull its centre too, which comes out at −3.73 eV, so neither is given as a value.", "The remaining notes are on the crystal's structure and ground state.", "The ground state's moments on protactinium are the spins alone, without the orbital moments that spin–orbit coupling brings. The real moments on protactinium, and their order, may be quite different, or they may vanish.", "The spins lie 7.7 Å or more apart and hardly couple, so they would be paramagnetic at all but the lowest temperatures.", "The ground state's band edges weren't searched for again with spin–orbit coupling, so its gap with that may be too wide."]}, "run_times": {"this_property": ["Our DFT code, r²SCAN+rVV10 single point with density of states, 2 runs (24 atoms, 48 k-points, 324-point k-mesh for the density of states, spin-polarised): 6.2 to 6.9 min each on 16 vCPUs (Intel Xeon).", "Of these, the runs added for the analysis of the shells (methods run: r²SCAN+rVV10) used 99 vCPU-minutes.", "Of these, the runs added for the analysis of the band edges (methods run: r²SCAN+rVV10) used 1.8 vCPU-hours.", "A calculation may also rest on runs that weren't added for it."]}}